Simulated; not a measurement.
{"formula": "Cs2LiPbBr5", "space_group": "Cmc2_1", "property": "relaxed structure and formation energy", "method": {"name": "r²SCAN+rVV10", "program": "dft"}, "notes": ["A learned potential took the relaxation's first steps, and DFT finished it. No distortion of lower symmetry was looked for, except any that an order of spins or orbitals brings, so the crystal may be unstable against one.", "The values with spin–orbit coupling rest on a further run, with no atom moved. All the others leave it out. In our tests on four compounds of Pb, formation energies lay 0.12 eV per atom below measured enthalpies on average without the coupling, and 0.03 below with it.", "The hull is built from a list of measured and predicted phases of these elements, in the same method. Most of those were relaxed by a learned potential and then loosely by DFT, which in a few left the potential's cell as it was.", "Without spin–orbit coupling, which lowers free atoms of Tl, Pb, Bi and Po, the cohesive energy is too high.", "A label such as Cs1 counts that element's sites, in the structure's order.", "The formation energy is relative to bcc Cs, bcc Li, fcc Pb and solid Br₂.", "Our list of phases has no other structure of this formula, so none was compared.", "Without spin–orbit coupling, the gap in r²SCAN+rVV10 of a halide of Tl or Pb is typically about 10% too narrow.", "With spin–orbit coupling a gap in r²SCAN+rVV10 is usually too narrow, so it needn't be nearer the real one than the gap without."], "structure": {"cell": {"a": 4.566, "b": 20.52, "c": 14.052}, "sites": [["Cs", "4a", 0, 0.104, 0], ["Cs", "4a", 0, 0.127, 0.38], ["Li", "4a", 0, 0.439, 0.2362], ["Pb", "4a", 0, 0.2102, 0.6703], ["Br", "4a", 0, 0.0596, 0.6471], ["Br", "4a", 0, 0.2806, 0.0278], ["Br", "4a", 0, 0.3138, 0.3137], ["Br", "4a", 0, 0.3514, 0.6867], ["Br", "4a", 0, 0.499, 0.3858]], "relaxed_in": "r²SCAN+rVV10", "before_relaxation": {"source": "a calculated one from the Alexandria database", "space_group": "Cmc2_1", "cell": {"a": 4.643, "b": 20.477, "c": 15.187}, "sites": [["Cs", "4a", 0, 0.1047, 0], ["Cs", "4a", 0, 0.1273, 0.3586], ["Li", "4a", 0, 0.4411, 0.2476], ["Pb", "4a", 0, 0.2018, 0.657], ["Br", "4a", 0, 0.0511, 0.6651], ["Br", "4a", 0, 0.2905, 0.0225], ["Br", "4a", 0, 0.3137, 0.2927], ["Br", "4a", 0, 0.3456, 0.6754], ["Br", "4a", 0, 0.4985, 0.3902]]}}, "values": {"formation_energy_eV_per_atom": -1.651, "energy_above_hull_meV_per_atom": 21, "cohesive_energy_eV_per_atom": 3.17, "band_gap_eV": 3.35, "gap_is_direct": false, "least_direct_gap_eV": 3.5, "density_g_per_cm3": 4.44, "volume_Å3_per_atom": 36.57, "magnetic_order": "none", "formation_energy_with_spin_orbit_eV_per_atom": -1.618, "band_gap_with_spin_orbit_eV": 2.87, "least_direct_gap_with_spin_orbit_eV": 3.0, "dimensions_of_bonding": 3, "is_polar": true, "nearest_neighbours_Å": {"Li–Br": 2.44, "Pb–Br": 2.91, "Cs–Br": 3.48}, "neighbours": {"Cs1": "8 Br at 3.50 to 3.94 Å", "Cs2": "8 Br at 3.48 to 4.00 Å", "Li": "4 Br (1 at 2.44, 2 at 2.60 and 1 at 2.79 Å) [LiBr₄, with angles of 97, 101, 114 and 123°]", "Pb": "6 Br at 2.91 to 3.11 Å [PbBr₆ octahedron, angles 83 to 97°]", "Br1": "2 Li at 2.60 Å (123° apart), 1 Pb at 3.11 Å and 2 Cs at 3.94 and 4.00 Å", "Br2": "2 Pb at 3.04 Å (97° apart) and 3 Cs (2 at 3.62 and 1 at 3.65 Å)", "Br3": "1 Li at 2.79 Å, 2 Pb at 3.08 Å and 3 Cs (2 at 3.86 and 1 at 3.94 Å)", "Br4": "1 Pb at 2.91 Å and 4 Cs (2 at 3.58 and 2 at 3.60 Å)", "Br5": "1 Li at 2.44 Å and 4 Cs (2 at 3.48 and 2 at 3.50 Å)"}, "shortest_distances_of_other_pairs_Å": {"Li–Pb": 3.93}, "lowest_mixture_of_other_formulas": [{"formula": "Cs4PbBr6", "space_group": "R-3c", "share_of_atoms": 0.407, "formation_energy_eV_per_atom": -1.802, "structure_is_from": "the Materials Project"}, {"formula": "CsPbBr3", "space_group": "Pnma", "share_of_atoms": 0.37, "formation_energy_eV_per_atom": -1.491, "structure_is_from": "the Materials Project"}, {"formula": "LiBr", "space_group": "Fm-3m", "share_of_atoms": 0.222, "formation_energy_eV_per_atom": -1.736, "structure_is_from": "the Materials Project"}], "energy_above_that_mixture_meV_per_atom": 21}, "notes_on_the_results": {"notes": ["Through its 4 Br, Li shares edges with 2 Pb, and corners with 2 Li (Li–Br–Li 123°). Through its 6 Br, Pb shares edges with 2 Li and 2 Pb. That count leaves out Cs.", "No moments survive from a start with parallel spins.", "The band gap is indirect, from a point near k = (0.3, 1, 0.08) to the zone-boundary point k = (0, 1, 0). The least direct gap lies at the zone-boundary point k = (0, 1, 0). Here k is in the reciprocal axes of the conventional cell."], "on_the_method": {"known_error": "On compounds with a large volume per atom in our tests, it missed measured formation enthalpies by 0.06 eV per atom and volumes by 1.7% on average. Its competing phases and elements may have used any of our builds. Put on one zero, their energies agreed within 0.13 meV per atom in nine of ten, but about one magnetic run in fifty ended in another state."}}, "run_times": {"relaxation_and_ground_state": ["The learned potential PET-MAD, first guess at the structure, which DFT may not use (18 atoms): 17 s on 4 vCPUs (AMD EPYC).", "r²SCAN+rVV10 single point, 2 runs (18 atoms): 21 s (10 k-points) and 60 s (20 k-points, spin-polarised) on 4 vCPUs (Intel Xeon).", "r²SCAN+rVV10 relaxation, 2 runs (18 atoms): 9 s (81 k-points, 2 steps) and 62 s (20 k-points, 11 steps) on 16 vCPUs.", "r²SCAN+rVV10 single point with band energies, 3 runs (18 atoms, 20 k-points): from 8 s (bands at 28 k-points) to 9 s (bands at 29 k-points) on 16 vCPUs (AMD EPYC), summing to 25 s.", "r²SCAN+rVV10+SOC single point with band energies, 2 runs (18 atoms, 10 k-points): 21 s (bands at 10 k-points) and 40 s (with a search for the band edges over many further k-points) on 16 vCPUs (Intel Xeon).", "Together these used 48 vCPU-minutes."]}}